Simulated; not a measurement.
{"series": "Oxygen vacancies in amorphous In–Al oxide (In:Al = 2:1)", "what_changes": "the site, named by the metals about the O that was taken out", "about": "These values are gathered from the members' own records, and the series may have further members that aren't given here. A pair of members is compared in the methods that have both. The methods disagree on it if two put it in opposite orders, each by more than any stated margin, and it's otherwise too close to tell if one is within that margin. Signs are counted likewise. A percentage is null where the mean size is within the margin. Agreement between methods doesn't show that they're right.", "quantities": [{"quantity": "the level (+2/0) from the conduction edge, in eV", "methods_and_checks": ["Plane-wave PAW DFT, in periodic amorphous cells of 52 to 72 metal atoms that a learned potential quenched and r²SCAN relaxed. r²SCAN found the structures, and the hybrids are single points there. DD-PBE0 has 1/ε∞ of exact exchange, and HISS is a double range-separated hybrid. \"HSE06, relaxed\" is no single point, but has each structure converged again in HSE06. At each charge DFT relaxed starting structures about the site, and for a full shell that stayed there a learned potential proposed more. The lowest form at the site was taken, which needn't be the lowest in the cell. Where hops were searched, it then settled, step by step, into any lower minimum that it reaches with its electrons kept, either over less than 0.2 eV or, if that minimum is no hop away, by a way no higher than its lowest hop. Values are for the settled form unless they say otherwise. A vacancy lies at that O site of the perfect film which is left over when all O are matched to those by the least movement, so it can move while trapped electrons stay on some of the same metals. An ionised one often settles at another site, and its main level then includes that move. Annealing, which wasn't done, would let an ionised one find lower sites and the glass close up further about it, and so raise its levels. Where no other start held two electrons, some moved metals or an O by 1 to 3 Å to make room for them, and how fast such a form arises is unknown. A formation energy has the Fermi level at the conduction edge, counts O from ½O₂ and H from ½H₂ at rest, and has Kumagai and Oba's correction for a charge's images. A level (q/q′) is the Fermi level at which those charges tie. Levels are counted from the same method's conduction edge in the perfect cell, with its atoms at rest, so a negative one is in the gap and a positive one in the band. A site that has no such form, as one that traps nothing, has no value. A random sample of defects was repeated, across some tens of amorphous oxides of In or Sn with various other cations. From each method's conduction edge, 136 levels lay on average 0.53 eV higher in r²SCAN than in the RPA with G₀W₀'s edge, and 0.38 higher in HSE06 (20 and 14% of G₀W₀'s gap). DD-PBE0's and HISS's differed from the RPA's by 2 and 4% of it (root mean squares), though their gaps are 19 and 23% wider. None of those was a one-electron level, or that of a hydroxyl's own search. Shallow forms may ionise in a larger cell. Nothing that this method gives for defects in this film has been checked against measurements. Against six measured amorphous oxides with Sn or Mg, HSE06's gaps were on average 31% too narrow, and HISS's and DD-PBE0's 12 and 15% off (root mean squares). What follows is of the same method in oxides of In, Ga and Zn alone. We found no measured thermodynamic level or formation energy of this defect in an amorphous film, so those and their trends with composition are unchecked. In crystalline ZnO, each method makes the vacancy deep, with no stable +1 charge, as is observed. Its filled level's depth there was 32% (1.0 eV) less than its absorption peak's energy in HSE06, which misses our bar of 0.8 eV, and 9 to 11% less in DD-PBE0 and HISS. With no bar set, 53 neutral vacancies' filled levels in amorphous InGaZnO₄ were compared with the mean optical depths of states in two sorts of transistor, which were put down to vacancies only by comparison with DFT. On average HSE06's were 17 and 31% too shallow, DD-PBE0's 36 and 13% too deep, and HISS's within 15%. HSE06's gap of amorphous InGaZnO₄ is 21% under measured ones, and DD-PBE0's and HISS's are 8 to 9% over."], "members": [{"member": "cell 1, site 114 (In2Al)", "r²SCAN": 0.59, "HSE06": 0.44, "DD-PBE0": 0.04, "HISS": 0.22, "HSE06, relaxed": 0.41}, {"member": "cell 1, site 133 (In3)", "r²SCAN": 0.1, "HSE06": -0.08, "DD-PBE0": -0.51, "HISS": -0.39, "HSE06, relaxed": -0.09}, {"member": "cell 2, site 137 (In3Al)", "note": "It traps nothing in r²SCAN."}, {"member": "cell 2, site 83 (In4)", "r²SCAN": 0.12, "HSE06": -0.05, "DD-PBE0": -0.46, "HISS": -0.35, "HSE06, relaxed": -0.07}, {"member": "cell 3, site 121 (In4)", "r²SCAN": -0.22, "HSE06": -0.32, "DD-PBE0": -0.74, "HISS": -0.58, "HSE06, relaxed": -0.37}, {"member": "cell 3, site 60 (In4)", "r²SCAN": 0.5, "HSE06": 0.34, "DD-PBE0": -0.07, "HISS": 0.11, "HSE06, relaxed": 0.29}, {"member": "cell 4, site 117 (In3Al)", "note": "It traps nothing in r²SCAN."}, {"member": "cell 4, site 121 (In3Al)", "note": "Its trapped form is shallow in r²SCAN.", "r²SCAN": 1.24, "HSE06": 1.11, "DD-PBE0": 0.72, "HISS": 0.9, "HSE06, relaxed": 1.05}, {"member": "cell 5, site 133 (In4)", "note": "Its defect led to a lower form of the cell. Its trapped form is shallow in r²SCAN.", "r²SCAN": 0.17, "HSE06": 0.02, "DD-PBE0": -0.39, "HISS": -0.24, "HSE06, relaxed": -0.01}, {"member": "cell 5, site 149 (In2Al)", "note": "Its defect led to a lower form of the cell.", "r²SCAN": 0.06, "HSE06": -0.05, "DD-PBE0": -0.46, "HISS": -0.29, "HSE06, relaxed": -0.1}, {"member": "cell 6, site 135 (In3Al)", "note": "Its trapped form is shallow in r²SCAN.", "r²SCAN": 0.9, "HSE06": 0.73, "DD-PBE0": 0.32, "HISS": 0.46, "HSE06, relaxed": 0.68}, {"member": "cell 6, site 69 (In4)", "r²SCAN": 0.35, "HSE06": 0.15, "DD-PBE0": -0.29, "HISS": -0.2, "HSE06, relaxed": 0.12}], "agreement": {"margin": 0.05, "all methods": {"on_each_member's_sign": {"agree": 3, "disagree": 6, "too_close_to_tell": 1}, "on_each_pair's_order": {"agree": 39, "disagree": 1, "too_close_to_tell": 5}}, "HSE06 against r²SCAN": {"on_each_member's_sign": {"agree": 6, "disagree": 1, "too_close_to_tell": 3}, "on_each_pair's_order": {"agree": 41, "disagree": 0, "too_close_to_tell": 4}, "mean_difference": -0.152, "mean_absolute_difference_as_percent_of_the_mean_size": 35.8, "mean_absolute_difference_in_changes_between_members_as_percent_of_their_mean_size": 7.3}, "DD-PBE0 against r²SCAN": {"on_each_member's_sign": {"agree": 3, "disagree": 6, "too_close_to_tell": 1}, "on_each_pair's_order": {"agree": 41, "disagree": 0, "too_close_to_tell": 4}, "mean_difference": -0.565, "mean_absolute_difference_as_percent_of_the_mean_size": 132.9, "mean_absolute_difference_in_changes_between_members_as_percent_of_their_mean_size": 9.3}, "HISS against r²SCAN": {"on_each_member's_sign": {"agree": 5, "disagree": 5}, "on_each_pair's_order": {"agree": 39, "disagree": 1, "too_close_to_tell": 5}, "mean_difference": -0.417, "mean_absolute_difference_as_percent_of_the_mean_size": 98.1, "mean_absolute_difference_in_changes_between_members_as_percent_of_their_mean_size": 16.0}, "HSE06, relaxed against r²SCAN": {"on_each_member's_sign": {"agree": 6, "disagree": 3, "too_close_to_tell": 1}, "on_each_pair's_order": {"agree": 41, "disagree": 0, "too_close_to_tell": 4}, "mean_difference": -0.19, "mean_absolute_difference_as_percent_of_the_mean_size": 44.7, "mean_absolute_difference_in_changes_between_members_as_percent_of_their_mean_size": 5.8}}}, {"quantity": "the level (+2/0) from the conduction edge once each charge has made the most downhill of its lowest few hops, if any, in eV", "methods_and_checks": ["Plane-wave PAW DFT, in periodic amorphous cells of 52 to 72 metal atoms that a learned potential quenched and r²SCAN relaxed. r²SCAN found the structures, and the hybrids are single points there. DD-PBE0 has 1/ε∞ of exact exchange, and HISS is a double range-separated hybrid. \"HSE06, relaxed\" is no single point, but has each structure converged again in HSE06. At each charge DFT relaxed starting structures about the site, and for a full shell that stayed there a learned potential proposed more. The lowest form at the site was taken, which needn't be the lowest in the cell. Where hops were searched, it then settled, step by step, into any lower minimum that it reaches with its electrons kept, either over less than 0.2 eV or, if that minimum is no hop away, by a way no higher than its lowest hop. Values are for the settled form unless they say otherwise. A vacancy lies at that O site of the perfect film which is left over when all O are matched to those by the least movement, so it can move while trapped electrons stay on some of the same metals. An ionised one often settles at another site, and its main level then includes that move. Annealing, which wasn't done, would let an ionised one find lower sites and the glass close up further about it, and so raise its levels. Where no other start held two electrons, some moved metals or an O by 1 to 3 Å to make room for them, and how fast such a form arises is unknown. A formation energy has the Fermi level at the conduction edge, counts O from ½O₂ and H from ½H₂ at rest, and has Kumagai and Oba's correction for a charge's images. A level (q/q′) is the Fermi level at which those charges tie. Levels are counted from the same method's conduction edge in the perfect cell, with its atoms at rest, so a negative one is in the gap and a positive one in the band. A site that has no such form, as one that traps nothing, has no value. A random sample of defects was repeated, across some tens of amorphous oxides of In or Sn with various other cations. From each method's conduction edge, 136 levels lay on average 0.53 eV higher in r²SCAN than in the RPA with G₀W₀'s edge, and 0.38 higher in HSE06 (20 and 14% of G₀W₀'s gap). DD-PBE0's and HISS's differed from the RPA's by 2 and 4% of it (root mean squares), though their gaps are 19 and 23% wider. None of those was a one-electron level, or that of a hydroxyl's own search. Shallow forms may ionise in a larger cell. Nothing that this method gives for defects in this film has been checked against measurements. Against six measured amorphous oxides with Sn or Mg, HSE06's gaps were on average 31% too narrow, and HISS's and DD-PBE0's 12 and 15% off (root mean squares). What follows is of the same method in oxides of In, Ga and Zn alone. We found no measured thermodynamic level or formation energy of this defect in an amorphous film, so those and their trends with composition are unchecked. In crystalline ZnO, each method makes the vacancy deep, with no stable +1 charge, as is observed. Its filled level's depth there was 32% (1.0 eV) less than its absorption peak's energy in HSE06, which misses our bar of 0.8 eV, and 9 to 11% less in DD-PBE0 and HISS. With no bar set, 53 neutral vacancies' filled levels in amorphous InGaZnO₄ were compared with the mean optical depths of states in two sorts of transistor, which were put down to vacancies only by comparison with DFT. On average HSE06's were 17 and 31% too shallow, DD-PBE0's 36 and 13% too deep, and HISS's within 15%. HSE06's gap of amorphous InGaZnO₄ is 21% under measured ones, and DD-PBE0's and HISS's are 8 to 9% over."], "members": [{"member": "cell 1, site 114 (In2Al)", "r²SCAN": 0.72, "HSE06": 0.52, "DD-PBE0": 0.1, "HISS": 0.23, "HSE06, relaxed": 0.49}, {"member": "cell 1, site 133 (In3)", "r²SCAN": 0.39, "HSE06": 0.07, "DD-PBE0": -0.36, "HISS": -0.29, "HSE06, relaxed": 0.04}, {"member": "cell 2, site 83 (In4)", "r²SCAN": 0.28, "HSE06": 0.18, "DD-PBE0": -0.22, "HISS": -0.04, "HSE06, relaxed": 0.15}, {"member": "cell 3, site 121 (In4)", "r²SCAN": 0.27, "HSE06": 0.14, "DD-PBE0": -0.27, "HISS": -0.11, "HSE06, relaxed": 0.1}, {"member": "cell 3, site 60 (In4)", "r²SCAN": 0.5, "HSE06": 0.34, "DD-PBE0": -0.07, "HISS": 0.11, "HSE06, relaxed": 0.29}, {"member": "cell 4, site 121 (In3Al)", "note": "Its trapped form is shallow in r²SCAN.", "r²SCAN": 0.66, "HSE06": 0.48, "DD-PBE0": 0.06, "HISS": 0.15, "HSE06, relaxed": 0.43}, {"member": "cell 5, site 133 (In4)", "note": "Its defect led to a lower form of the cell. Its trapped form is shallow in r²SCAN.", "r²SCAN": 0.41, "HSE06": 0.27, "DD-PBE0": -0.13, "HISS": 0.08, "HSE06, relaxed": 0.23}, {"member": "cell 5, site 149 (In2Al)", "note": "Its defect led to a lower form of the cell.", "r²SCAN": 0.31, "HSE06": 0.22, "DD-PBE0": -0.17, "HISS": 0.03, "HSE06, relaxed": 0.18}, {"member": "cell 6, site 135 (In3Al)", "note": "Its trapped form is shallow in r²SCAN.", "r²SCAN": 0.9, "HSE06": 0.73, "DD-PBE0": 0.32, "HISS": 0.46, "HSE06, relaxed": 0.68}, {"member": "cell 6, site 69 (In4)", "r²SCAN": 0.21, "HSE06": 0.02, "DD-PBE0": -0.42, "HISS": -0.34, "HSE06, relaxed": 0.0}], "agreement": {"margin": 0.05, "all methods": {"on_each_member's_sign": {"agree": 3, "disagree": 7}, "on_each_pair's_order": {"agree": 33, "disagree": 3, "too_close_to_tell": 9}}, "HSE06 against r²SCAN": {"on_each_member's_sign": {"agree": 9, "disagree": 0, "too_close_to_tell": 1}, "on_each_pair's_order": {"agree": 35, "disagree": 3, "too_close_to_tell": 7}, "mean_difference": -0.168, "mean_absolute_difference_as_percent_of_the_mean_size": 36.1, "mean_absolute_difference_in_changes_between_members_as_percent_of_their_mean_size": 27.0}, "DD-PBE0 against r²SCAN": {"on_each_member's_sign": {"agree": 3, "disagree": 7}, "on_each_pair's_order": {"agree": 36, "disagree": 3, "too_close_to_tell": 6}, "mean_difference": -0.581, "mean_absolute_difference_as_percent_of_the_mean_size": 124.9, "mean_absolute_difference_in_changes_between_members_as_percent_of_their_mean_size": 33.2}, "HISS against r²SCAN": {"on_each_member's_sign": {"agree": 5, "disagree": 3, "too_close_to_tell": 2}, "on_each_pair's_order": {"agree": 34, "disagree": 3, "too_close_to_tell": 8}, "mean_difference": -0.437, "mean_absolute_difference_as_percent_of_the_mean_size": 94.0, "mean_absolute_difference_in_changes_between_members_as_percent_of_their_mean_size": 54.8}, "HSE06, relaxed against r²SCAN": {"on_each_member's_sign": {"agree": 8, "disagree": 0, "too_close_to_tell": 2}, "on_each_pair's_order": {"agree": 36, "disagree": 3, "too_close_to_tell": 6}, "mean_difference": -0.206, "mean_absolute_difference_as_percent_of_the_mean_size": 44.3, "mean_absolute_difference_in_changes_between_members_as_percent_of_their_mean_size": 26.2}}}, {"quantity": "the level (+2/0) from the conduction edge with both charges at the chosen site, before any settling elsewhere, in eV", "methods_and_checks": ["Plane-wave PAW DFT, in periodic amorphous cells of 52 to 72 metal atoms that a learned potential quenched and r²SCAN relaxed. r²SCAN found the structures, and the hybrids are single points there. DD-PBE0 has 1/ε∞ of exact exchange, and HISS is a double range-separated hybrid. \"HSE06, relaxed\" is no single point, but has each structure converged again in HSE06. At each charge DFT relaxed starting structures about the site, and for a full shell that stayed there a learned potential proposed more. The lowest form at the site was taken, which needn't be the lowest in the cell. Where hops were searched, it then settled, step by step, into any lower minimum that it reaches with its electrons kept, either over less than 0.2 eV or, if that minimum is no hop away, by a way no higher than its lowest hop. Values are for the settled form unless they say otherwise. A vacancy lies at that O site of the perfect film which is left over when all O are matched to those by the least movement, so it can move while trapped electrons stay on some of the same metals. An ionised one often settles at another site, and its main level then includes that move. Annealing, which wasn't done, would let an ionised one find lower sites and the glass close up further about it, and so raise its levels. Where no other start held two electrons, some moved metals or an O by 1 to 3 Å to make room for them, and how fast such a form arises is unknown. A formation energy has the Fermi level at the conduction edge, counts O from ½O₂ and H from ½H₂ at rest, and has Kumagai and Oba's correction for a charge's images. A level (q/q′) is the Fermi level at which those charges tie. Levels are counted from the same method's conduction edge in the perfect cell, with its atoms at rest, so a negative one is in the gap and a positive one in the band. A site that has no such form, as one that traps nothing, has no value. A random sample of defects was repeated, across some tens of amorphous oxides of In or Sn with various other cations. From each method's conduction edge, 136 levels lay on average 0.53 eV higher in r²SCAN than in the RPA with G₀W₀'s edge, and 0.38 higher in HSE06 (20 and 14% of G₀W₀'s gap). DD-PBE0's and HISS's differed from the RPA's by 2 and 4% of it (root mean squares), though their gaps are 19 and 23% wider. None of those was a one-electron level, or that of a hydroxyl's own search. Shallow forms may ionise in a larger cell. Nothing that this method gives for defects in this film has been checked against measurements. Against six measured amorphous oxides with Sn or Mg, HSE06's gaps were on average 31% too narrow, and HISS's and DD-PBE0's 12 and 15% off (root mean squares). What follows is of the same method in oxides of In, Ga and Zn alone. We found no measured thermodynamic level or formation energy of this defect in an amorphous film, so those and their trends with composition are unchecked. In crystalline ZnO, each method makes the vacancy deep, with no stable +1 charge, as is observed. Its filled level's depth there was 32% (1.0 eV) less than its absorption peak's energy in HSE06, which misses our bar of 0.8 eV, and 9 to 11% less in DD-PBE0 and HISS. With no bar set, 53 neutral vacancies' filled levels in amorphous InGaZnO₄ were compared with the mean optical depths of states in two sorts of transistor, which were put down to vacancies only by comparison with DFT. On average HSE06's were 17 and 31% too shallow, DD-PBE0's 36 and 13% too deep, and HISS's within 15%. HSE06's gap of amorphous InGaZnO₄ is 21% under measured ones, and DD-PBE0's and HISS's are 8 to 9% over."], "members": [{"member": "cell 1, site 114 (In2Al)", "r²SCAN": 0.02, "HSE06": -0.1, "DD-PBE0": -0.5, "HISS": -0.37, "HSE06, relaxed": -0.13}, {"member": "cell 1, site 133 (In3)", "r²SCAN": 0.1, "HSE06": -0.08, "DD-PBE0": -0.51, "HISS": -0.39, "HSE06, relaxed": -0.09}, {"member": "cell 2, site 83 (In4)", "r²SCAN": 0.12, "HSE06": -0.05, "DD-PBE0": -0.46, "HISS": -0.35, "HSE06, relaxed": -0.07}, {"member": "cell 3, site 121 (In4)", "r²SCAN": -0.22, "HSE06": -0.32, "DD-PBE0": -0.74, "HISS": -0.58, "HSE06, relaxed": -0.37}, {"member": "cell 3, site 60 (In4)", "r²SCAN": 0.5, "HSE06": 0.34, "DD-PBE0": -0.07, "HISS": 0.11, "HSE06, relaxed": 0.29}, {"member": "cell 4, site 121 (In3Al)", "note": "Its trapped form is shallow in r²SCAN.", "r²SCAN": 0.22, "HSE06": 0.02, "DD-PBE0": -0.4, "HISS": -0.31, "HSE06, relaxed": -0.03}, {"member": "cell 5, site 133 (In4)", "note": "Its defect led to a lower form of the cell. Its trapped form is shallow in r²SCAN.", "r²SCAN": 0.07, "HSE06": -0.08, "DD-PBE0": -0.49, "HISS": -0.34, "HSE06, relaxed": -0.11}, {"member": "cell 5, site 149 (In2Al)", "note": "Its defect led to a lower form of the cell.", "r²SCAN": 0.06, "HSE06": -0.05, "DD-PBE0": -0.46, "HISS": -0.29, "HSE06, relaxed": -0.1}, {"member": "cell 6, site 135 (In3Al)", "note": "Its trapped form is shallow in r²SCAN.", "r²SCAN": -0.08, "HSE06": -0.18, "DD-PBE0": -0.58, "HISS": -0.39, "HSE06, relaxed": -0.17}, {"member": "cell 6, site 69 (In4)", "r²SCAN": -0.48, "HSE06": -0.72, "DD-PBE0": -1.17, "HISS": -1.13, "HSE06, relaxed": -0.75}], "agreement": {"margin": 0.05, "all methods": {"on_each_member's_sign": {"agree": 3, "disagree": 6, "too_close_to_tell": 1}, "on_each_pair's_order": {"agree": 28, "disagree": 1, "too_close_to_tell": 16}}, "HSE06 against r²SCAN": {"on_each_member's_sign": {"agree": 4, "disagree": 2, "too_close_to_tell": 4}, "on_each_pair's_order": {"agree": 35, "disagree": 0, "too_close_to_tell": 10}, "mean_difference": -0.153, "mean_absolute_difference_as_percent_of_the_mean_size": 81.8, "mean_absolute_difference_in_changes_between_members_as_percent_of_their_mean_size": 18.8}, "DD-PBE0 against r²SCAN": {"on_each_member's_sign": {"agree": 3, "disagree": 6, "too_close_to_tell": 1}, "on_each_pair's_order": {"agree": 35, "disagree": 0, "too_close_to_tell": 10}, "mean_difference": -0.569, "mean_absolute_difference_as_percent_of_the_mean_size": 304.3, "mean_absolute_difference_in_changes_between_members_as_percent_of_their_mean_size": 23.2}, "HISS against r²SCAN": {"on_each_member's_sign": {"agree": 4, "disagree": 5, "too_close_to_tell": 1}, "on_each_pair's_order": {"agree": 28, "disagree": 1, "too_close_to_tell": 16}, "mean_difference": -0.435, "mean_absolute_difference_as_percent_of_the_mean_size": 232.6, "mean_absolute_difference_in_changes_between_members_as_percent_of_their_mean_size": 39.8}, "HSE06, relaxed against r²SCAN": {"on_each_member's_sign": {"agree": 4, "disagree": 4, "too_close_to_tell": 2}, "on_each_pair's_order": {"agree": 34, "disagree": 0, "too_close_to_tell": 11}, "mean_difference": -0.184, "mean_absolute_difference_as_percent_of_the_mean_size": 98.4, "mean_absolute_difference_in_changes_between_members_as_percent_of_their_mean_size": 20.7}}}, {"quantity": "the formation energy at charge +2, in eV", "methods_and_checks": ["Plane-wave PAW DFT, in periodic amorphous cells of 52 to 72 metal atoms that a learned potential quenched and r²SCAN relaxed. r²SCAN found the structures, and the hybrids are single points there. DD-PBE0 has 1/ε∞ of exact exchange, and HISS is a double range-separated hybrid. \"HSE06, relaxed\" is no single point, but has each structure converged again in HSE06. At each charge DFT relaxed starting structures about the site, and for a full shell that stayed there a learned potential proposed more. The lowest form at the site was taken, which needn't be the lowest in the cell. Where hops were searched, it then settled, step by step, into any lower minimum that it reaches with its electrons kept, either over less than 0.2 eV or, if that minimum is no hop away, by a way no higher than its lowest hop. Values are for the settled form unless they say otherwise. A vacancy lies at that O site of the perfect film which is left over when all O are matched to those by the least movement, so it can move while trapped electrons stay on some of the same metals. An ionised one often settles at another site, and its main level then includes that move. Annealing, which wasn't done, would let an ionised one find lower sites and the glass close up further about it, and so raise its levels. Where no other start held two electrons, some moved metals or an O by 1 to 3 Å to make room for them, and how fast such a form arises is unknown. A formation energy has the Fermi level at the conduction edge, counts O from ½O₂ and H from ½H₂ at rest, and has Kumagai and Oba's correction for a charge's images. A level (q/q′) is the Fermi level at which those charges tie. Levels are counted from the same method's conduction edge in the perfect cell, with its atoms at rest, so a negative one is in the gap and a positive one in the band. A site that has no such form, as one that traps nothing, has no value. A random sample of defects was repeated, across some tens of amorphous oxides of In or Sn with various other cations. From each method's conduction edge, 136 levels lay on average 0.53 eV higher in r²SCAN than in the RPA with G₀W₀'s edge, and 0.38 higher in HSE06 (20 and 14% of G₀W₀'s gap). DD-PBE0's and HISS's differed from the RPA's by 2 and 4% of it (root mean squares), though their gaps are 19 and 23% wider. None of those was a one-electron level, or that of a hydroxyl's own search. Shallow forms may ionise in a larger cell. Nothing that this method gives for defects in this film has been checked against measurements. Against six measured amorphous oxides with Sn or Mg, HSE06's gaps were on average 31% too narrow, and HISS's and DD-PBE0's 12 and 15% off (root mean squares). What follows is of the same method in oxides of In, Ga and Zn alone. We found no measured thermodynamic level or formation energy of this defect in an amorphous film, so those and their trends with composition are unchecked. In crystalline ZnO, each method makes the vacancy deep, with no stable +1 charge, as is observed. Its filled level's depth there was 32% (1.0 eV) less than its absorption peak's energy in HSE06, which misses our bar of 0.8 eV, and 9 to 11% less in DD-PBE0 and HISS. With no bar set, 53 neutral vacancies' filled levels in amorphous InGaZnO₄ were compared with the mean optical depths of states in two sorts of transistor, which were put down to vacancies only by comparison with DFT. On average HSE06's were 17 and 31% too shallow, DD-PBE0's 36 and 13% too deep, and HISS's within 15%. HSE06's gap of amorphous InGaZnO₄ is 21% under measured ones, and DD-PBE0's and HISS's are 8 to 9% over."], "members": [{"member": "cell 1, site 114 (In2Al)", "note": "Its own metals are In3.", "r²SCAN": 2.88, "HSE06": 2.97, "DD-PBE0": 3.86, "HISS": 3.9, "HSE06, relaxed": 3.03}, {"member": "cell 1, site 133 (In3)", "r²SCAN": 3.19, "HSE06": 3.24, "DD-PBE0": 4.15, "HISS": 4.25, "HSE06, relaxed": 3.27}, {"member": "cell 2, site 137 (In3Al)", "r²SCAN": 2.64, "HSE06": 2.91, "DD-PBE0": 3.88, "HISS": 4.16, "HSE06, relaxed": 2.96}, {"member": "cell 2, site 83 (In4)", "r²SCAN": 3.24, "HSE06": 3.34, "DD-PBE0": 4.27, "HISS": 4.45, "HSE06, relaxed": 3.39}, {"member": "cell 3, site 121 (In4)", "r²SCAN": 4.11, "HSE06": 3.97, "DD-PBE0": 4.83, "HISS": 4.77, "HSE06, relaxed": 4.02}, {"member": "cell 3, site 60 (In4)", "r²SCAN": 2.95, "HSE06": 2.99, "DD-PBE0": 3.88, "HISS": 3.88, "HSE06, relaxed": 3.06}, {"member": "cell 4, site 117 (In3Al)", "r²SCAN": 2.47, "HSE06": 2.58, "DD-PBE0": 3.47, "HISS": 3.55, "HSE06, relaxed": 2.69}, {"member": "cell 4, site 121 (In3Al)", "note": "Its own metals are In2Al.", "r²SCAN": 2.35, "HSE06": 2.36, "DD-PBE0": 3.26, "HISS": 3.38, "HSE06, relaxed": 2.49}, {"member": "cell 5, site 133 (In4)", "note": "Its defect led to a lower form of the cell.", "r²SCAN": 3.79, "HSE06": 3.97, "DD-PBE0": 4.91, "HISS": 5.16, "HSE06, relaxed": 4.01}, {"member": "cell 5, site 149 (In2Al)", "note": "Its defect led to a lower form of the cell.", "r²SCAN": 4.35, "HSE06": 4.3, "DD-PBE0": 5.19, "HISS": 5.21, "HSE06, relaxed": 4.35}, {"member": "cell 6, site 135 (In3Al)", "note": "Its own metals are In3.", "r²SCAN": 2.15, "HSE06": 2.23, "DD-PBE0": 3.13, "HISS": 3.23, "HSE06, relaxed": 2.33}, {"member": "cell 6, site 69 (In4)", "note": "Its own metals are In2Al.", "r²SCAN": 2.37, "HSE06": 2.49, "DD-PBE0": 3.42, "HISS": 3.57, "HSE06, relaxed": 2.54}], "agreement": {"margin": 0.05, "all methods": {"on_each_member's_sign": {"agree": 12, "disagree": 0}, "on_each_pair's_order": {"agree": 58, "disagree": 3, "too_close_to_tell": 5}}, "HSE06 against r²SCAN": {"on_each_member's_sign": {"agree": 12, "disagree": 0}, "on_each_pair's_order": {"agree": 62, "disagree": 0, "too_close_to_tell": 4}, "mean_difference": 0.0717, "mean_absolute_difference_as_percent_of_the_mean_size": 3.4, "mean_absolute_difference_in_changes_between_members_as_percent_of_their_mean_size": 14.1}, "DD-PBE0 against r²SCAN": {"on_each_member's_sign": {"agree": 12, "disagree": 0}, "on_each_pair's_order": {"agree": 59, "disagree": 1, "too_close_to_tell": 6}, "mean_difference": 0.98, "mean_absolute_difference_as_percent_of_the_mean_size": 32.2, "mean_absolute_difference_in_changes_between_members_as_percent_of_their_mean_size": 17.7}, "HISS against r²SCAN": {"on_each_member's_sign": {"agree": 12, "disagree": 0}, "on_each_pair's_order": {"agree": 58, "disagree": 3, "too_close_to_tell": 5}, "mean_difference": 1.08, "mean_absolute_difference_as_percent_of_the_mean_size": 35.7, "mean_absolute_difference_in_changes_between_members_as_percent_of_their_mean_size": 30.7}, "HSE06, relaxed against r²SCAN": {"on_each_member's_sign": {"agree": 12, "disagree": 0}, "on_each_pair's_order": {"agree": 62, "disagree": 0, "too_close_to_tell": 4}, "mean_difference": 0.137, "mean_absolute_difference_as_percent_of_the_mean_size": 5.0, "mean_absolute_difference_in_changes_between_members_as_percent_of_their_mean_size": 14.2}}}, {"quantity": "the formation energy at charge 0, in eV", "methods_and_checks": ["Plane-wave PAW DFT, in periodic amorphous cells of 52 to 72 metal atoms that a learned potential quenched and r²SCAN relaxed. r²SCAN found the structures, and the hybrids are single points there. DD-PBE0 has 1/ε∞ of exact exchange, and HISS is a double range-separated hybrid. \"HSE06, relaxed\" is no single point, but has each structure converged again in HSE06. At each charge DFT relaxed starting structures about the site, and for a full shell that stayed there a learned potential proposed more. The lowest form at the site was taken, which needn't be the lowest in the cell. Where hops were searched, it then settled, step by step, into any lower minimum that it reaches with its electrons kept, either over less than 0.2 eV or, if that minimum is no hop away, by a way no higher than its lowest hop. Values are for the settled form unless they say otherwise. A vacancy lies at that O site of the perfect film which is left over when all O are matched to those by the least movement, so it can move while trapped electrons stay on some of the same metals. An ionised one often settles at another site, and its main level then includes that move. Annealing, which wasn't done, would let an ionised one find lower sites and the glass close up further about it, and so raise its levels. Where no other start held two electrons, some moved metals or an O by 1 to 3 Å to make room for them, and how fast such a form arises is unknown. A formation energy has the Fermi level at the conduction edge, counts O from ½O₂ and H from ½H₂ at rest, and has Kumagai and Oba's correction for a charge's images. A level (q/q′) is the Fermi level at which those charges tie. Levels are counted from the same method's conduction edge in the perfect cell, with its atoms at rest, so a negative one is in the gap and a positive one in the band. A site that has no such form, as one that traps nothing, has no value. A random sample of defects was repeated, across some tens of amorphous oxides of In or Sn with various other cations. From each method's conduction edge, 136 levels lay on average 0.53 eV higher in r²SCAN than in the RPA with G₀W₀'s edge, and 0.38 higher in HSE06 (20 and 14% of G₀W₀'s gap). DD-PBE0's and HISS's differed from the RPA's by 2 and 4% of it (root mean squares), though their gaps are 19 and 23% wider. None of those was a one-electron level, or that of a hydroxyl's own search. Shallow forms may ionise in a larger cell. Nothing that this method gives for defects in this film has been checked against measurements. Against six measured amorphous oxides with Sn or Mg, HSE06's gaps were on average 31% too narrow, and HISS's and DD-PBE0's 12 and 15% off (root mean squares). What follows is of the same method in oxides of In, Ga and Zn alone. We found no measured thermodynamic level or formation energy of this defect in an amorphous film, so those and their trends with composition are unchecked. In crystalline ZnO, each method makes the vacancy deep, with no stable +1 charge, as is observed. Its filled level's depth there was 32% (1.0 eV) less than its absorption peak's energy in HSE06, which misses our bar of 0.8 eV, and 9 to 11% less in DD-PBE0 and HISS. With no bar set, 53 neutral vacancies' filled levels in amorphous InGaZnO₄ were compared with the mean optical depths of states in two sorts of transistor, which were put down to vacancies only by comparison with DFT. On average HSE06's were 17 and 31% too shallow, DD-PBE0's 36 and 13% too deep, and HISS's within 15%. HSE06's gap of amorphous InGaZnO₄ is 21% under measured ones, and DD-PBE0's and HISS's are 8 to 9% over."], "members": [{"member": "cell 1, site 114 (In2Al)", "r²SCAN": 4.06, "HSE06": 3.85, "DD-PBE0": 3.94, "HISS": 4.35, "HSE06, relaxed": 3.85}, {"member": "cell 1, site 133 (In3)", "r²SCAN": 3.39, "HSE06": 3.08, "DD-PBE0": 3.14, "HISS": 3.47, "HSE06, relaxed": 3.09}, {"member": "cell 2, site 83 (In4)", "r²SCAN": 3.47, "HSE06": 3.25, "DD-PBE0": 3.34, "HISS": 3.75, "HSE06, relaxed": 3.24}, {"member": "cell 3, site 121 (In4)", "r²SCAN": 3.68, "HSE06": 3.32, "DD-PBE0": 3.36, "HISS": 3.61, "HSE06, relaxed": 3.29}, {"member": "cell 3, site 60 (In4)", "r²SCAN": 3.95, "HSE06": 3.66, "DD-PBE0": 3.74, "HISS": 4.1, "HSE06, relaxed": 3.63}, {"member": "cell 4, site 121 (In3Al)", "note": "Its trapped form is shallow in r²SCAN.", "r²SCAN": 4.83, "HSE06": 4.57, "DD-PBE0": 4.69, "HISS": 5.18, "HSE06, relaxed": 4.58}, {"member": "cell 5, site 133 (In4)", "note": "Its defect led to a lower form of the cell. Its trapped form is shallow in r²SCAN.", "r²SCAN": 4.14, "HSE06": 4.0, "DD-PBE0": 4.14, "HISS": 4.68, "HSE06, relaxed": 3.98}, {"member": "cell 5, site 149 (In2Al)", "note": "Its defect led to a lower form of the cell.", "r²SCAN": 4.48, "HSE06": 4.19, "DD-PBE0": 4.27, "HISS": 4.64, "HSE06, relaxed": 4.15}, {"member": "cell 6, site 135 (In3Al)", "note": "Its trapped form is shallow in r²SCAN.", "r²SCAN": 3.95, "HSE06": 3.69, "DD-PBE0": 3.77, "HISS": 4.15, "HSE06, relaxed": 3.69}, {"member": "cell 6, site 69 (In4)", "r²SCAN": 3.08, "HSE06": 2.78, "DD-PBE0": 2.85, "HISS": 3.17, "HSE06, relaxed": 2.78}], "agreement": {"margin": 0.05, "all methods": {"on_each_member's_sign": {"agree": 10, "disagree": 0}, "on_each_pair's_order": {"agree": 42, "disagree": 1, "too_close_to_tell": 2}}, "HSE06 against r²SCAN": {"on_each_member's_sign": {"agree": 10, "disagree": 0}, "on_each_pair's_order": {"agree": 44, "disagree": 0, "too_close_to_tell": 1}, "mean_difference": -0.264, "mean_absolute_difference_as_percent_of_the_mean_size": 6.8, "mean_absolute_difference_in_changes_between_members_as_percent_of_their_mean_size": 11.5}, "DD-PBE0 against r²SCAN": {"on_each_member's_sign": {"agree": 10, "disagree": 0}, "on_each_pair's_order": {"agree": 43, "disagree": 0, "too_close_to_tell": 2}, "mean_difference": -0.179, "mean_absolute_difference_as_percent_of_the_mean_size": 4.6, "mean_absolute_difference_in_changes_between_members_as_percent_of_their_mean_size": 16.3}, "HISS against r²SCAN": {"on_each_member's_sign": {"agree": 10, "disagree": 0}, "on_each_pair's_order": {"agree": 42, "disagree": 1, "too_close_to_tell": 2}, "mean_difference": 0.207, "mean_absolute_difference_as_percent_of_the_mean_size": 5.7, "mean_absolute_difference_in_changes_between_members_as_percent_of_their_mean_size": 31.6}, "HSE06, relaxed against r²SCAN": {"on_each_member's_sign": {"agree": 10, "disagree": 0}, "on_each_pair's_order": {"agree": 43, "disagree": 0, "too_close_to_tell": 2}, "mean_difference": -0.275, "mean_absolute_difference_as_percent_of_the_mean_size": 7.0, "mean_absolute_difference_in_changes_between_members_as_percent_of_their_mean_size": 12.7}}}, {"quantity": "the barrier of the lowest hop found at charge +2 (the vacancy moves), in eV", "methods_and_checks": ["Plane-wave PAW DFT, in periodic amorphous cells of 52 to 72 metal atoms that a learned potential quenched and r²SCAN relaxed. r²SCAN found the structures, and the hybrids are single points there. DD-PBE0 has 1/ε∞ of exact exchange, and HISS is a double range-separated hybrid. \"HSE06, relaxed\" is no single point, but has each structure converged again in HSE06. At each charge DFT relaxed starting structures about the site, and for a full shell that stayed there a learned potential proposed more. The lowest form at the site was taken, which needn't be the lowest in the cell. Where hops were searched, it then settled, step by step, into any lower minimum that it reaches with its electrons kept, either over less than 0.2 eV or, if that minimum is no hop away, by a way no higher than its lowest hop. Values are for the settled form unless they say otherwise. A vacancy lies at that O site of the perfect film which is left over when all O are matched to those by the least movement, so it can move while trapped electrons stay on some of the same metals. An ionised one often settles at another site, and its main level then includes that move. Annealing, which wasn't done, would let an ionised one find lower sites and the glass close up further about it, and so raise its levels. Where no other start held two electrons, some moved metals or an O by 1 to 3 Å to make room for them, and how fast such a form arises is unknown. A hop moves an O or H by over 1.5 Å to another site, or changes what an H is bonded to. It keeps any trapped electrons at every minimum and saddle on its way, and in r²SCAN has a barrier back of at least 0.15 eV. Its barrier is r²SCAN's highest saddle over the start, with no zero-point energy or correction for images. Where it has several, those within 0.1 eV of that one were tested too, and some lower ones, as where its prefactor is large. Its rate adds the waiting time over any of them that lengthens the wait by a quarter or more in some method. An untested one may still be the slowest. A rate is along that one way, and counts no time in any minimum but the start. A hop's end may fall further. A single hop may be undone, so these aren't the activation energies of diffusion. A hop is a site's lowest of its sort in r²SCAN, even where the defect would sooner ionise. A site has no value where none of that sort was converged, and may have none where its search suggests a lower one, so those that have one needn't be typical. Nor has it one in a method in which the hop is shallow, with a filled level at its start or a counted saddle over the conduction edge or within 0.3 eV of it. A random sample of defects was repeated, across some tens of amorphous oxides of In or Sn with various other cations. Against the RPA at the same structures, 227 barriers differed by 14% of their mean in r²SCAN, 8% in HSE06, 7% in DD-PBE0 and 18% in HISS (root mean squares). On average r²SCAN's were 7% lower, and HISS's 7% higher. The following tests are of the same methods in amorphous In–Ga–Zn oxides, and not in this film. Converged again in cells eight times as large, in r²SCAN at the lower cutoff, 61 barriers moved by 0.10 eV (root mean square; 12% of their mean), and most where the defect rearranges the film widely. Nine more had saddles whose filled level lay over r²SCAN's conduction edge or within 0.3 eV of it, and at least four of those ionised. Even with their electrons kept at the defect, the nine fell by 25% on average (17% in HSE06 at those structures), and two by over 75%. Nothing that this method gives for defects in this film has been checked against measurements. Against six measured amorphous oxides with Sn or Mg, HSE06's gaps were on average 31% too narrow, and HISS's and DD-PBE0's 12 and 15% off (root mean squares). What follows is of the same method in oxides of In, Ga and Zn alone. We found no measured barrier or rate that is known to be this defect's, so these values are unchecked. Models of films' anneals and transistors' drift that were built on like calculations have missed their tests against measurements."], "members": [{"member": "cell 1, site 114 (In2Al)", "note": "Its own metals are In3.", "r²SCAN": 0.37, "HSE06": 0.42, "DD-PBE0": 0.44, "HISS": 0.54, "HSE06, relaxed": 0.42}, {"member": "cell 1, site 133 (In3)", "r²SCAN": 0.3, "HSE06": 0.32, "DD-PBE0": 0.32, "HISS": 0.33, "HSE06, relaxed": 0.32}, {"member": "cell 2, site 137 (In3Al)", "r²SCAN": 0.46, "HSE06": 0.3, "DD-PBE0": 0.25, "HISS": 0.11, "HSE06, relaxed": 0.29}, {"member": "cell 2, site 83 (In4)", "r²SCAN": 0.8, "HSE06": 0.75, "DD-PBE0": 0.73, "HISS": 0.65, "HSE06, relaxed": 0.74}, {"member": "cell 3, site 121 (In4)", "r²SCAN": 0.34, "HSE06": 0.45, "DD-PBE0": 0.48, "HISS": 0.59, "HSE06, relaxed": 0.45}, {"member": "cell 3, site 60 (In4)", "r²SCAN": 0.7, "HSE06": 0.76, "DD-PBE0": 0.79, "HISS": 0.88, "HSE06, relaxed": 0.75}, {"member": "cell 4, site 117 (In3Al)", "r²SCAN": 0.57, "HSE06": 0.8, "DD-PBE0": 0.89, "HISS": 1.17, "HSE06, relaxed": 0.79}, {"member": "cell 4, site 121 (In3Al)", "note": "Its own metals are In2Al.", "r²SCAN": 0.9, "HSE06": 1.08, "DD-PBE0": 1.12, "HISS": 1.25, "HSE06, relaxed": 1.05}, {"member": "cell 5, site 133 (In4)", "note": "Its defect led to a lower form of the cell.", "r²SCAN": 0.27, "HSE06": 0.22, "DD-PBE0": 0.2, "HISS": 0.15, "HSE06, relaxed": 0.23}, {"member": "cell 5, site 149 (In2Al)", "note": "Its defect led to a lower form of the cell.", "r²SCAN": 0.34, "HSE06": 0.28, "DD-PBE0": 0.26, "HISS": 0.22, "HSE06, relaxed": 0.27}, {"member": "cell 6, site 135 (In3Al)", "note": "Its own metals are In3.", "r²SCAN": 1.06, "HSE06": 1.03, "DD-PBE0": 1.03, "HISS": 1.02, "HSE06, relaxed": 1.0}, {"member": "cell 6, site 69 (In4)", "note": "Its own metals are In2Al.", "r²SCAN": 0.77, "HSE06": 0.74, "DD-PBE0": 0.73, "HISS": 0.71, "HSE06, relaxed": 0.76}], "agreement": {"margin": 0.05, "all methods": {"on_each_member's_sign": {"agree": 12, "disagree": 0}, "on_each_pair's_order": {"agree": 46, "disagree": 11, "too_close_to_tell": 9}}, "HSE06 against r²SCAN": {"on_each_member's_sign": {"agree": 12, "disagree": 0}, "on_each_pair's_order": {"agree": 49, "disagree": 3, "too_close_to_tell": 14}, "mean_difference": 0.0225, "mean_absolute_difference_as_percent_of_the_mean_size": 15.0, "mean_absolute_difference_in_changes_between_members_as_percent_of_their_mean_size": 40.9}, "DD-PBE0 against r²SCAN": {"on_each_member's_sign": {"agree": 12, "disagree": 0}, "on_each_pair's_order": {"agree": 48, "disagree": 9, "too_close_to_tell": 9}, "mean_difference": 0.03, "mean_absolute_difference_as_percent_of_the_mean_size": 19.8, "mean_absolute_difference_in_changes_between_members_as_percent_of_their_mean_size": 54.4}, "HISS against r²SCAN": {"on_each_member's_sign": {"agree": 12, "disagree": 0}, "on_each_pair's_order": {"agree": 47, "disagree": 11, "too_close_to_tell": 8}, "mean_difference": 0.0617, "mean_absolute_difference_as_percent_of_the_mean_size": 35.2, "mean_absolute_difference_in_changes_between_members_as_percent_of_their_mean_size": 96.3}, "HSE06, relaxed against r²SCAN": {"on_each_member's_sign": {"agree": 12, "disagree": 0}, "on_each_pair's_order": {"agree": 48, "disagree": 2, "too_close_to_tell": 16}, "mean_difference": 0.0158, "mean_absolute_difference_as_percent_of_the_mean_size": 14.7, "mean_absolute_difference_in_changes_between_members_as_percent_of_their_mean_size": 40.4}}}, {"quantity": "the barrier of the lowest hop found at charge 0 (the vacancy moves), in eV", "methods_and_checks": ["Plane-wave PAW DFT, in periodic amorphous cells of 52 to 72 metal atoms that a learned potential quenched and r²SCAN relaxed. r²SCAN found the structures, and the hybrids are single points there. DD-PBE0 has 1/ε∞ of exact exchange, and HISS is a double range-separated hybrid. \"HSE06, relaxed\" is no single point, but has each structure converged again in HSE06. At each charge DFT relaxed starting structures about the site, and for a full shell that stayed there a learned potential proposed more. The lowest form at the site was taken, which needn't be the lowest in the cell. Where hops were searched, it then settled, step by step, into any lower minimum that it reaches with its electrons kept, either over less than 0.2 eV or, if that minimum is no hop away, by a way no higher than its lowest hop. Values are for the settled form unless they say otherwise. A vacancy lies at that O site of the perfect film which is left over when all O are matched to those by the least movement, so it can move while trapped electrons stay on some of the same metals. An ionised one often settles at another site, and its main level then includes that move. Annealing, which wasn't done, would let an ionised one find lower sites and the glass close up further about it, and so raise its levels. Where no other start held two electrons, some moved metals or an O by 1 to 3 Å to make room for them, and how fast such a form arises is unknown. A hop moves an O or H by over 1.5 Å to another site, or changes what an H is bonded to. It keeps any trapped electrons at every minimum and saddle on its way, and in r²SCAN has a barrier back of at least 0.15 eV. Its barrier is r²SCAN's highest saddle over the start, with no zero-point energy or correction for images. Where it has several, those within 0.1 eV of that one were tested too, and some lower ones, as where its prefactor is large. Its rate adds the waiting time over any of them that lengthens the wait by a quarter or more in some method. An untested one may still be the slowest. A rate is along that one way, and counts no time in any minimum but the start. A hop's end may fall further. A single hop may be undone, so these aren't the activation energies of diffusion. A hop is a site's lowest of its sort in r²SCAN, even where the defect would sooner ionise. A site has no value where none of that sort was converged, and may have none where its search suggests a lower one, so those that have one needn't be typical. Nor has it one in a method in which the hop is shallow, with a filled level at its start or a counted saddle over the conduction edge or within 0.3 eV of it. A random sample of defects was repeated, across some tens of amorphous oxides of In or Sn with various other cations. Against the RPA at the same structures, 227 barriers differed by 14% of their mean in r²SCAN, 8% in HSE06, 7% in DD-PBE0 and 18% in HISS (root mean squares). On average r²SCAN's were 7% lower, and HISS's 7% higher. The following tests are of the same methods in amorphous In–Ga–Zn oxides, and not in this film. Converged again in cells eight times as large, in r²SCAN at the lower cutoff, 61 barriers moved by 0.10 eV (root mean square; 12% of their mean), and most where the defect rearranges the film widely. Nine more had saddles whose filled level lay over r²SCAN's conduction edge or within 0.3 eV of it, and at least four of those ionised. Even with their electrons kept at the defect, the nine fell by 25% on average (17% in HSE06 at those structures), and two by over 75%. Nothing that this method gives for defects in this film has been checked against measurements. Against six measured amorphous oxides with Sn or Mg, HSE06's gaps were on average 31% too narrow, and HISS's and DD-PBE0's 12 and 15% off (root mean squares). What follows is of the same method in oxides of In, Ga and Zn alone. We found no measured barrier or rate that is known to be this defect's, so these values are unchecked. Models of films' anneals and transistors' drift that were built on like calculations have missed their tests against measurements."], "members": [{"member": "cell 2, site 83 (In4)", "note": "In r²SCAN it would probably ionise first.", "HSE06": 2.42, "DD-PBE0": 2.5, "HISS": 2.69, "HSE06, relaxed": 2.43}, {"member": "cell 3, site 121 (In4)", "DD-PBE0": 0.85, "HISS": 1.06}, {"member": "cell 4, site 121 (In3Al)", "note": "In r²SCAN it would probably ionise first.", "HSE06": 0.73, "DD-PBE0": 0.72, "HISS": 0.71, "HSE06, relaxed": 0.72}, {"member": "cell 5, site 133 (In4)", "note": "Its defect led to a lower form of the cell. In r²SCAN it would probably ionise first.", "HSE06": 1.16, "DD-PBE0": 1.09, "HISS": 0.92, "HSE06, relaxed": 1.16}, {"member": "cell 5, site 149 (In2Al)", "note": "Its defect led to a lower form of the cell. In r²SCAN it would probably ionise first.", "DD-PBE0": 1.53}, {"member": "cell 6, site 135 (In3Al)", "note": "In r²SCAN it would probably ionise first.", "DD-PBE0": 3.61, "HISS": 3.88, "HSE06, relaxed": 3.4}, {"member": "cell 6, site 69 (In4)", "DD-PBE0": 0.89}], "agreement": {"margin": 0.05, "all methods": {"on_each_member's_sign": {"agree": 5, "disagree": 0}, "on_each_pair's_order": {"agree": 9, "disagree": 1}}, "HISS against DD-PBE0": {"on_each_member's_sign": {"agree": 5, "disagree": 0}, "on_each_pair's_order": {"agree": 9, "disagree": 1}, "mean_difference": 0.098, "mean_absolute_difference_as_percent_of_the_mean_size": 9.7, "mean_absolute_difference_in_changes_between_members_as_percent_of_their_mean_size": 14.8}, "HSE06, relaxed against DD-PBE0": {"on_each_member's_sign": {"agree": 4, "disagree": 0}, "on_each_pair's_order": {"agree": 6, "disagree": 0}, "mean_difference": -0.0525, "mean_absolute_difference_as_percent_of_the_mean_size": 4.4, "mean_absolute_difference_in_changes_between_members_as_percent_of_their_mean_size": 9.0}, "HSE06 against DD-PBE0": {"on_each_member's_sign": {"agree": 3, "disagree": 0}, "on_each_pair's_order": {"agree": 3, "disagree": 0}, "mean_difference": 0.0, "mean_absolute_difference_as_percent_of_the_mean_size": 3.7, "mean_absolute_difference_in_changes_between_members_as_percent_of_their_mean_size": 8.4}}}]}